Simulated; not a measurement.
{"formula": "Sc4In", "space_group": "I4/mmm", "property": "magnetic ground state among collinear orders", "method": {"name": "r²SCAN", "program": "dft", "known_error": "On metals with no moment on V to Ni or in an f shell in our tests, it told rightly whether a magnet has a net moment or is an antiferromagnet in 4 of 7, gave moments to 7 of 18 that have no magnetic order, and made weak magnets' moments several times too large. Its competing phases and elements may have used any of our builds. Put on one zero, their energies agreed within 0.13 meV per atom in nine of ten, but about one magnetic run in fifty ended in another state."}, "notes": ["The moments are spins alone, and a site's is that within a sphere whose radius is about 0.4 of its atom's shortest bond.", "A label such as Sc1 counts that element's sites, in the structure's order.", "r²SCAN can give a metal moments that are too large, or that the real one lacks, and can choose the wrong order."], "caution": "Some of these results are doubtful; see the notes after them.", "structure": {"cell": {"a": 3.36, "c": 21.488}, "sites": [["Sc", "4e", 0, 0, 0.1957], ["Sc", "4e", 0, 0, 0.4079], ["In", "2a", 0, 0, 0]], "relaxed_in": "r²SCAN", "starting_structure": "a calculated one from the Alexandria database"}, "values": {"magnetic_order": "antiferromagnetic", "kind_of_order_is_decided_in_this_method": true, "net_moment_μB_per_formula_unit": 0.0, "site_moments_μB": {"Sc1": [0.61, -0.61], "Sc2": [0.4, -0.4]}, "list_of_orders": [{"order": "the ground state's order (spins opposed in none of the Sc1–Sc1 pairs at 3.33 Å, none of the Sc2–Sc2 pairs at 3.36 Å and all at 3.96 Å)", "energy_meV_per_magnetic_atom": -5.1}, {"order": "parallel spins", "energy_meV_per_magnetic_atom": 0}, {"order": "spins opposed in 1/4 of the Sc1–Sc1 pairs at 3.33 Å, none of the Sc2–Sc2 pairs at 3.36 Å and all at 3.96 Å (0.4 μB on only 3/4 of the Sc)", "energy_meV_per_magnetic_atom": 8.5}]}, "ground_state": {"method": "r²SCAN", "program": "dft", "energy_above_hull_meV_per_atom": 97}, "notes_on_the_results": {"notes": ["By their coarse meshes of k-points, the list's energies can be several meV off.", "Spins are parallel out to 3.36 Å, and opposed in all of the Sc2–Sc2 pairs at 3.96 Å and in none of the Sc1–Sc2 pairs at 4.56 Å.", "This is the lowest state found from 20 collinear starts. The list's distances and energies, per Sc, are from rougher runs with fewer k-points, on the structure relaxed from parallel spins. With the full k-points, and relaxed only where that promised a gain, this state lies 6.4 meV per Sc below parallel spins. Relaxing this order promised next to no gain, so its structure is the one to which the parallel start relaxed. The list leaves out further states, from +10.8 up."]}}